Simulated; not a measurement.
{"formula": "Cu2CdSnTe2Se2", "space_group": "Fmm2", "property": "quasiparticle band gap", "method": {"name": "G₀W₀ from HSE06 with the DFT code's correction for the incomplete basis, without phonons or spin–orbit coupling", "program": "The DFT code, with the basis correction from", "known_error": "In our tests on 40 compounds of Cu, G₀W₀ from HSE06 with the basis correction and the self-energy's diagonal alone missed 27 measured band gaps by 0.2 eV on average (by 5% in the median) and by 0.9 at worst, and was too wide in 20 and too narrow in 7. It lay from 0.15 eV above to 0.96 eV above the 13 measured optical gaps, which excitons can lower, and differed from them by 14% in the median. Spin–orbit coupling was included in 1 of those tests."}, "notes": ["Spin–orbit coupling on Sn and Te can narrow the gap by tenths of an eV or more where their p or d states form a band edge, above all a degenerate one.", "The remaining notes are on the crystal's structure and ground state.", "r²SCAN+rVV10 puts Cu's and Ag's filled d levels too high, so such a compound's gap is typically 0.6 to 1.1 eV too narrow, and can close."], "values": {"band_gap_eV": 0.69, "gap_type": "direct", "valence_top_at": "Γ", "conduction_bottom_at": "Γ", "least_direct_gap_eV": 0.69, "numerical_error_eV": 0.26, "quasiparticle_weight_at_valence_top": 0.73, "quasiparticle_weight_at_conduction_bottom": 0.76, "gap_between_the_same_states_in_HSE06_eV": 0.49, "gap_between_the_same_states_with_bare_exchange_eV": 6.1, "band_gap_with_spin_orbit_eV": null}, "structure": {"cell": {"a": 8.509, "b": 8.541, "c": 11.839}, "sites": [["Cu", "8b", 0.25, 0.25, 0], ["Cd", "4a", 0, 0, 0.2267], ["Sn", "4a", 0, 0, 0.7333], ["Te", "8c", 0, 0.2505, 0.881], ["Se", "8d", 0.242, 0, 0.5982]], "relaxed_in": "r²SCAN+rVV10", "starting_structure": "a calculated one from the Open Quantum Materials Database"}, "ground_state": {"method": "r²SCAN+rVV10", "program": "dft", "energy_above_hull_meV_per_atom": 32, "band_gap_eV": 0.0, "band_gap_with_spin_orbit_eV": 0.0, "magnetic_order": "none"}, "notes_on_the_results": {"notes": ["On 64 k-points, with the screening and the empty bands cut off at 100 eV, G₀W₀'s gap is an unconverged 0.42 eV between the final edge states. Extrapolating the mesh, from 32 and 64 points, changes that by +0.06 eV. The DFT code's own correction for the incomplete basis, taken from two further runs on that finer mesh, one without it and one with it and with the program's own choice of bands and screening cutoff, changes it by +0.20 eV. The numerical error is about ±0.26 eV, mostly from the basis. The basis's share of that error isn't measured for this crystal, but is taken as 40% of the correction, and at least 0.25 eV.", "The compact d levels of Cu converge very slowly with the basis in GW, so where they form a band edge, the gap rests on the DFT code's correction for that basis, and may be off by a few tenths of an eV.", "The gap with spin–orbit coupling isn't given. The coupling's effect is taken from r²SCAN's band edges, and without a hybrid the crystal has hardly any gap.", "As is usual, this G₀W₀ takes only the self-energy's diagonal, and linearises the quasiparticle equation. The weights Z are from the runs without the basis correction.", "The DFT code gives the quasiparticle levels and their correction for the basis, and our own scripts extrapolate them in k-points and interpolate them onto a denser mesh of k-points."]}, "run_times": {"this_property": ["G₀W₀@HSE06 quasiparticle energies with their ground state (8 atoms, 32 k-points, 556 bands, 100 eV screening cutoff): 48 s on 16 vCPUs (AMD EPYC).", "G₀W₀@HSE06 quasiparticle energies with their ground state (8 atoms, 4×4×4 k-mesh, 556 bands, 100 eV screening cutoff): 86 s on 60 vCPUs (Intel Xeon).", "r²SCAN+rVV10 single point with band energies (8 atoms, 200 k-points, bands at 4 k-points): 36 s on 4 vCPUs (Intel Xeon).", "G₀W₀@HSE06 quasiparticle energies without the basis correction, with their ground state (8 atoms, 4×4×4 k-mesh, 556 bands, 100 eV screening cutoff): 4.2 min on 4 vCPUs (Intel Xeon).", "G₀W₀@HSE06 quasiparticle energies with the basis correction, with their ground state (8 atoms, 4×4×4 k-mesh, 355 bands, 100 eV screening cutoff): 4.2 min on 4 vCPUs (Intel Xeon).", "r²SCAN single point, 2 runs (8 atoms): 23 s (4×4×4 k-mesh) and 77 s (432 k-points) on 4 vCPUs (AMD EPYC).", "r²SCAN single point with band energies, 2 runs (8 atoms, 200 k-points): 20 s (bands at 194 k-points) and 41 s (bands at 552 k-points) on 16 vCPUs (AMD EPYC).", "r²SCAN single point with band energies (8 atoms, 200 k-points, bands at 15 k-points): 30 s on 4 vCPUs (AMD EPYC).", "Together these used 2.7 vCPU-hours."]}}